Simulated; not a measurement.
{"formula": "NpP", "space_group": "Fm-3m", "property": "phonon-limited electrical resistivity", "method": {"name": "Harmonic phonons and their coupling to each spin's electrons by linear response in PBEsol, without spin–orbit coupling, and then the Boltzmann equation with the spins held in the ground state's order, whose result our own script scales to the converged plasma energies", "program": "dft", "known_error": "It leaves out magnons and disorder of the spins, and in our tests it gave 0.24 to 0.79 times the measured resistivities of seven magnets that are ordered at 300 K, and Fe's current a polarisation of 21%, against 77% measured in a film (arXiv:2412.20531), but no crystal in those tests has f electrons among its bands."}, "notes": ["The mesh of phonons stands for a supercell 16 Å wide.", "The current is shared between the spins by Ziman's formula, as if only phonons scattered, and no collision flipped a spin.", "Magnons and disorder of the spins are left out. They add to the resistivity and mix the two spins' currents, the more so the nearer the ordering temperature is, which isn't calculated here. PBEsol treats the f electrons of Np as ordinary band electrons, which is wrong where they are nearly localised. Spin–orbit coupling, which mixes the spins, is left out too, and may matter with Np.", "A magnet's phonons are interpolated plainly, with no correction from the mesh for the Fermi surface, which can put λ a fifth or more off.", "These numbers are for spins that are held in order, which can itself make directions differ. If the real crystal orders only below 300 K, or not at all, then at 300 K its current isn't polarised, and any disordered moments may scatter more than the phonons do.", "It's in PBEsol since we don't run r²SCAN's linear response on magnets.", "The remaining notes are on the crystal's structure and ground state.", "A partly filled 5f shell has several states in r²SCAN, and a calculation can end in one that is up to 0.1 eV per atom above the lowest, with another gap and another ranking of the magnetic orders. In our tests, r²SCAN's volumes for metals with moments on uranium, plutonium or americium ran from 6% too small to 15% too large.", "The ground state's moments on neptunium are the spins alone, without the orbital moments that spin–orbit coupling brings. The real moments on neptunium, and their order, may be quite different, and in many such metals they vanish.", "DFT can miss strong correlation in the 5f bands of neptunium, so the real states at the Fermi level may be quite different.", "r²SCAN can give a metal moments that are too large, or that the real one lacks, and can choose the wrong order."], "caution": "Some of these results are doubtful; see the notes after them.", "structure": {"cell": {"a": 5.76}, "sites": [["Np", "4a", 0, 0, 0], ["P", "4b", 0.5, 0.5, 0.5]], "relaxed_in": "r²SCAN", "starting_structure": "a calculated one from the Materials Project"}, "values": {"resistivity_300K_microohm_cm": 24, "current_weighted_mean_free_path_300K_nm": 12, "currents_spin_polarisation_towards_the_majority_percent": -71, "carriers_by_spin": {"majority": {"plasma_energy_eV": 1.5, "states_at_fermi_level_per_eV_per_atom": 4.22, "electron_phonon_coupling_lambda": 0.39, "transport_electron_phonon_coupling": 0.35}, "minority": {"plasma_energy_eV": 2.8, "states_at_fermi_level_per_eV_per_atom": 0.2, "electron_phonon_coupling_lambda": 0.19, "transport_electron_phonon_coupling": 0.2}}}, "measured": ["The measured Néel temperature is 130 K, by neutron diffraction and other methods, on a polycrystal (Aldred et al., Physical Review B, 1974)."], "ground_state": {"method": "r²SCAN", "program": "dft", "energy_above_hull_meV_per_atom": 0, "magnetic_order": "ferromagnetic", "kind_of_order_is_decided_in_this_method": false}, "notes_on_the_results": {"notes": ["The values aren't for the structure given, but for the one to which it relaxes again in PBEsol, where its volume is 11.8% smaller. The moments within its atoms' spheres are 11% below the ground state's, and its net moment is 3.60 μB per formula unit, against the ground state's 3.88.", "Any mean free path isn't scaled to the converged plasma energies, and its convergence wasn't checked. With an eighth of the points on the mesh for the Fermi surface, the resistivity differs by 2%. For any spin that carries much of the current, the full mesh's density of states is within 3% of the converged one. There were 2 runs, in which the phonons' mesh, the k-points and the Fermi surface's mesh stood for supercells of the following widths. At 11, 33 and 88 Å, some phonons came out imaginary between the calculated wavevectors. The run at 16, 31 and 94 Å gave this result. Since another run had very soft or imaginary phonons, the crystal may be nearly unstable, and the result is rougher than usual. At q = (0.5, 0, 0.25) in the reciprocal axes of the cell that is given, where a distortion would double the magnetic cell, the phonons are merely interpolated, so an instability there could be missed.", "In PBEsol the crystal relaxed again to a volume 12% smaller than the ground state's. So a difference from a value for the structure given may be partly the structure's.", "The remaining notes are on the crystal's structure and ground state.", "A distortion to a lower symmetry strains the crystal by up to 0.9%, which is averaged out in the structure that is given.", "Spin–orbit coupling takes the ground state's density of states at the Fermi level from 0.35 to 0.52 per eV per atom. So large a change may come from a sharp peak, and is then unreliable."]}, "run_times": {"this_property": ["PBEsol single point, 2 runs (8 atoms, spin-polarised): 19 s (75 k-points) and 2.3 min (600 k-points) on 4 vCPUs (Intel Xeon).", "PBEsol relaxation (8 atoms, 200 k-points, spin-polarised, 7 steps): 2.5 min on 4 vCPUs (Intel Xeon).", "PBEsol DFPT electron–phonon coupling with its ground state and Boltzmann resistivity, stopped early after an imaginary phonon (8 atoms, 243 k-points, 9-point q-mesh, spin-polarised): 14 min on 60 vCPUs (Intel Xeon).", "PBEsol DFPT electron–phonon coupling with its ground state and Boltzmann resistivity (8 atoms, 128 k-points, 16-point q-mesh, 3,456-point fine k- and q-mesh, spin-polarised): 34 min on 60 vCPUs (Intel Xeon).", "Together these used 48 vCPU-hours."]}}